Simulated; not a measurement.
{"formula": "CaMg2(SO4)3", "space_group": "P6_3/m", "property": "large polarons", "method": {"name": "r²SCAN, by Fröhlich's model and Feynman's solution of it, from the band masses, the Born charges and the vibrations at Γ", "program": "dft", "known_error": "In our tests on six simple semiconductors and halides, the electrons' coupling lay within 20% of the value that follows from measurements in five (listed by Devreese, arXiv:cond-mat/0004497) and was half of it in CuCl (whose measured phonon we took from memory), and holes, edges of d or f bands and compounds of Pb, Bi or Po weren't tested."}, "notes": ["Masses are in electron masses, at the polar phonons' energy from each band edge, and α is the Fröhlich coupling. The model leaves out short-range forces, which can trap a carrier whatever its α.", "The remaining notes are on the crystal's structure and ground state.", "The gap in r²SCAN is typically 20 to 30% too narrow, by our tests."], "caution": "Some of these results are doubtful; see the notes after them.", "structure": {"cell": {"a": 8.323, "c": 7.381}, "sites": [["Ca", "2b", 0, 0, 0], ["Mg", "4f", "1/3", "2/3", 0.0484], ["S", "6h", 0.3624, 0.033, 0.25], ["O", "6h", 0.0441, 0.203, 0.25], ["O", "6h", 0.1254, 0.5235, 0.25], ["O", "12i", 0.1442, 0.7052, 0.5854]], "relaxed_in": "r²SCAN", "starting_structure": "a calculated one from the Materials Project"}, "values": {"electron_frohlich_coupling": null, "electron_polaron_binding_meV": null, "electron_polaron_mass_m_e": null, "hole_frohlich_coupling": null, "hole_polaron_binding_meV": null, "hole_polaron_mass_m_e": null, "mean_longitudinal_polar_phonon_meV": null}, "ground_state": {"method": "r²SCAN", "program": "dft", "energy_above_hull_meV_per_atom": 6, "magnetic_order": "none"}, "notes_on_the_results": {"notes": ["A vibration at Γ is imaginary, at 67i cm⁻¹, so the crystal would distort. That vibration's kinetic energy is 53% O and 40% Ca.", "ε∞ is 2.44. What follows is for the undistorted crystal, and leaves out any vibration that stays imaginary with the long wave's own field. By the others, 1/ε∞ − 1/ε₀, as a mean over directions, is 0.252. The longitudinal polar modes that screen most lie between 23 and 157 meV. One mean stands for them only roughly. Of all this, only ε∞ counts as a value.", "Electrons, at Γ: the conductivity mass is 0.68, and α uses ⟨√m⟩² = 0.68. Summed over the polar modes, α is 3.25, and with a mean phonon of 63 meV the length √(ħ/2mω) is 9.4 Å. The polaron is bound by 214 meV, and its mass is 1.4. None of these numbers for the electrons counts as a value, since the crystal would distort.", "Holes, at M: the conductivity mass is 3.0, and α uses ⟨√m⟩² = 15, over 2 bands. Summed over the polar modes, α is 15.38, and with a mean phonon of 63 meV the length √(ħ/2mω) is 2.0 Å. The polaron is bound by 1760 meV, and its mass is 330. With the band's anisotropy, the coupling is taken to add to the polaron's mass as α = 10.00 would in a round band. The bands' mixing, which is left out, would make the polaron heavier. By direction and band, the masses run from about 7.2 to 42 or more, so one mass stands for them only roughly. The polaron's binding and mass are unsure, since so strongly coupled a carrier may well trap itself and hop, which a large polaron's model doesn't describe. None of these numbers for the holes counts as a value, since the crystal would distort, and since in some directions their band turns back short of the energy at which its mass is fitted, which can make the conductivity mass several times too light."]}, "run_times": {"this_property": ["r²SCAN DFPT Γ-point phonons, permittivity and Born charges with their ground state (36 atoms, 3×3×3 k-mesh, further k-points of its own for the field's response): 94 s on 16 vCPUs (AMD EPYC).", "r²SCAN single point with band energies, 2 runs (36 atoms, 3×3×3 k-mesh): 17 s (bands at 49 k-points) and 27 s (bands at 91 k-points) on 16 vCPUs (AMD EPYC).", "Together these used 37 vCPU-minutes."]}}